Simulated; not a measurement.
{"formula": "Ti2IrZn", "space_group": "P4/mmm", "property": "optical response and colour of a metal", "method": {"name": "r²SCAN", "program": "dft", "known_error": "In our tests on 21 metals, its reflectance near 633 nm missed the measured one by 4 percentage points in the median, but by 19 to 28 in copper, TiN and AuAl₂, and in an earlier test by 38 in VN."}, "notes": ["The spectrum is that of independent particles, without local fields or spin–orbit coupling. The free electrons' damping isn't calculated, but taken as 0.1 eV. The transitions between bands are smeared by 0.1 eV, and their lifetimes, which would smooth peaks and dips, are left out.", "A reflectance is a flat surface's at normal incidence, and the colour is that of its mirror reflection in daylight. They and ε are means over polarisations. The film is free-standing and has that mean ε, and the sunlight is AM1.5G. The sphere is far smaller than the wavelength, and a value for a range is a mean over photon energy. The dip is the lowest clear local minimum from 390 to 750 nm, and its place is only rough.", "The lowest plasmon is taken as the first energy at which ε₁ rises through zero with an ε₂ under 2, or under 5 if that zero is sharp. The strongest peak of energy loss can lie far higher. Over 8 eV ε₁ often grazes zero, so the plasmon can be many eV wide, and another zero could have counted. Its energy hasn't been tested against measurement."], "values": {"unscreened_plasma_energy_of_free_electrons_eV": 4.42, "least_unscreened_plasma_energy_over_polarisations_eV": 3.81, "polarisation_of_plasmon_and_onset": "along c", "lowest_plasmon_eV": 14.83, "interband_onset_eV": null, "reflectance_percent": {"450 nm": 46, "550 nm": 57, "633 nm": 56, "650 nm": 56}, "permittivity_at_633_nm": {"ε1": 0.48, "ε2": 25}, "dip_in_reflectance": {"wavelength_nm": 400, "reflectance_percent": 41}, "interband_ε2": {"0.5 eV": 16, "0.75 eV": 24, "1 eV": 35, "1.25 eV": 30, "1.5 eV": 37, "2 eV": 25, "3 eV": 12, "5 eV": 9.8}, "colour_CIELAB": {"L*": 79, "a*": -2, "b*": 9, "C*": 10}, "sunlight_absorbed_by_an_opaque_piece_percent": 43, "daylight_through_a_10_nm_film_percent": 22, "width_of_hyperbolic_range_eV": 0.0, "absorption_of_a_small_sphere_in_water_um2_per_um3": {"400 to 700 nm": 15, "700 to 1350 nm": 4.0}, "mean_interband_ε2_from_800_to_2500_nm": 29}, "structure": {"cell": {"a": 4.312, "c": 3.226}, "sites": [["Ti", "2e", 0, 0.5, 0.5], ["Ir", "1a", 0, 0, 0], ["Zn", "1c", 0.5, 0.5, 0]], "relaxed_in": "r²SCAN", "starting_structure": "a calculated one from the Alexandria database"}, "ground_state": {"method": "r²SCAN", "program": "dft", "energy_above_hull_meV_per_atom": 57, "magnetic_order": "none"}, "notes_on_the_results": {"notes": ["The free electrons' plasma energy is 4.42 eV (3.8 across c and 5.4 along c). The plasmon is given for light polarised along c, where the crystal conducts best. That polarisation's ε₁ first rises through zero at 1.87 eV, but with an ε₂ of 16 that is too damped to count as a plasmon. The lowest zero that is sharp, or has little loss, is the plasmon at 14.83 eV.", "Up to 8 eV, the mean ε₂ of the transitions between bands has local peaks of 38 at 1.5 eV and 17 at 3.8 eV. For light polarised along c, the ε₂ of the transitions between bands is already over 1 at 0.3 eV, the lowest energy that is looked at, so no onset is given. A clear window, in which it stays under 1 just above the plasmon, is looked for only where the plasmon lies under 5 eV.", "At 633 nm, depending on the polarisation, it reflects 59% across c and 51% along c, a contrast of 9 points by the unrounded values.", "Between 0.5 and 5 eV, a small sphere of it in water absorbs with its most prominent peak at 2.90 eV, where its cross-section for each volume is 21 μm² per μm³ and ε is 0.36 + 12i for the polarisation that absorbs most. By 5 eV that cross-section has risen further, to 54. The sphere's plasmon needs ε₁ near −3.5 and a small ε₂.", "From 0.58 eV to 1.63 eV, ε₁ is negative for one polarisation and positive for another, and that is the widest of several such stretches. But to count as hyperbolic it has to be larger in size than ε₂ in both, and no such range is 0.05 eV wide. Within that stretch it comes nearest at 0.71 eV, where ε is 19 + 23i across c and −25 + 31i along c."]}, "run_times": {"this_property": ["r²SCAN single point with independent-particle optics (4 atoms, 900 k-points, 225-point k-mesh for the optics, 63 bands, k·p interpolation between the k-points): 41 s on 4 vCPUs (AMD EPYC)."]}}